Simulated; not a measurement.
{"fragment": "SiCl2F2", "formula": "SiCl2F2", "face": "ZrSi₂(021)", "about": "Part of a network of reactions for the thermal atomic layer deposition of ZrSi2 on itself. The slab was cut from the crystal at rev-vdW-DF2's lattice (a = 3.698, b = 14.789, c = 3.674 Å), and is 8.9 Å thick, with its lowest 56% of atoms held and Si outermost. In rev-vdW-DF2 it had the lowest surface energy, by only 2.8%, of 36 endings of 9 low-index faces that aren't polar, each in its smallest cell, at chemical potentials midway between those of the film's equilibria with its two neighbouring solids. In rev-vdW-DF2's tests of this slab with Cl, CO and an adatom, a finer k-mesh than the energies' moved an energy of adsorption by up to 0.02 eV (1.3%), a wider cell (where the site was the same) by 0.03 eV (2.3%), and more held layers by 0.10 eV (7.1%), where the percentages are of those energies' mean size. By rev-vdW-DF2's static energies this ending would take up more Si even at the film's Si-poor limit, so a lone fragment here binds to a face that would probably be partly covered.", "method": "Plane-wave PAW DFT. rev-vdW-DF2 made the structures and vibrations, from starts that learned potentials proposed, and r²SCAN+rVV10, optB88-vdW and RPBE are single points on those structures. optB88-vdW is close kin to rev-vdW-DF2, so their agreement shows little, and RPBE has no dispersion, so it binds large fragments too weakly. A star marks what is adsorbed. Each fragment is alone in its cell on a clean face, where a film that grows is crowded and rough. Energies are electronic, with no zero-point energy unless they say so. The slab is Zr18Si36, with its lowest 30 atoms held, in a cell of 0.92 nm² by 27.5 Å, with a dipole correction. Its k-mesh is 2×2 shifted for structures and 3×3 for energies, which are extrapolated from a Gaussian smearing of 0.2 eV. Each energy had a search for lower electronic states. rev-vdW-DF2's also tested for a magnet, and the other methods have spin only where it found one. Free molecules and solids were relaxed in rev-vdW-DF2 too, in cells and meshes of their own, and each method has one cutoff for them and the slab. Atoms count as bonded within 1.22 times the sum of their covalent radii plus 0.1 Å, and hollows of different stacking aren't told apart. Wavenumbers are with the slab held still, so by the reduced mass the stretch of a bond to one of its atoms is too low, by up to about half where that atom is much the lighter.", "search": "The learned potential PET-MAD relaxed 112 starts, which were made by bringing the free molecule down onto the face, so a form that lies behind a barrier isn't among them. It then tried 96 changes to the lowest. Another learned potential relaxed 144 more starts. DFT relaxed 5 of the proposed structures.", "known_errors": ["Against 9 binding energies of H, O and small molecules on Ru, Rh and Ir, derived from measurements, the mean absolute error was 0.33 eV (29% of the mean size) in rev-vdW-DF2, 0.49 (43%) in r²SCAN+rVV10, 0.33 (29%) in optB88-vdW and 0.29 (25%) in RPBE. In rev-vdW-DF2, all of them were too strong. RPBE's error is mostly that of NH₃ and two alkanes, which it binds too weakly or not at all. In rev-vdW-DF2, 7 differences between them of over 0.2 eV (0.61 on average) were 25% off, and 100% had the right sign. So rev-vdW-DF2 missed our pass mark (0.2 eV and 25%, with differences under 50% off and 85% right in sign). Trends between faces are barely tested. No measured case had a halogen, a precursor or a large ligand, or was on Mo or a compound.", "A random 75 early fragments were searched again, about three times as hard and from another seed. In rev-vdW-DF2 that found a state over 0.1 eV lower (3% of a mean formation energy) in 6 of them, by at most 0.8 eV. The larger ones among them had had about 50 to 65 starts on PET-MAD, where later ones have 112."], "adsorption_energy_eV": {"reaction": "SiCl2F2(g) → SiCl2F2*", "rev-vdW-DF2": -0.3, "r²SCAN+rVV10": -0.33, "optB88-vdW": -0.39, "RPBE": 0.17, "range": "0.56 eV, 188% of their mean size (0.09 eV without RPBE)", "signs": "differ, but only by RPBE's"}, "formation_energy_eV": {"reaction": "2 HF(g) + SiH4(g) + 2 HCl(g) → SiCl2F2* + 4 H2(g)", "rev-vdW-DF2": -4.43, "r²SCAN+rVV10": -4.74, "optB88-vdW": -4.68, "RPBE": -3.51, "range": "1.23 eV, 28% of their mean size (0.31 eV without RPBE)", "signs": "agree"}, "desorption": {"about": "Whole, by detailed balance with an ideal gas, assuming that every collision sticks with no barrier, on 15 sites a nm². It may react sooner. The adsorbate's atoms vibrate harmonically on a rigid slab, with imaginary modes and those under 50 cm⁻¹ raised to that, which understates the entropy of what is loosely bound.", "°C": [200, 300, 400], "rev-vdW-DF2_zero_point_change_on_adsorbing_eV": 0.02, "free_energy_of_adsorption_at_10_Pa_eV": {"r²SCAN+rVV10": [0.88, 1.11, 1.34], "optB88-vdW": [0.81, 1.04, 1.28]}, "log10_rate_constant_per_s": {"r²SCAN+rVV10": [13.2, 13.6, 13.8], "optB88-vdW": [12.4, 13.0, 13.3], "range": [0.8, 0.6, 0.5]}, "unbound_at_this_structure_or_too_weakly_bound_for_a_rate_in": ["rev-vdW-DF2", "RPBE"]}, "in_rev-vdW-DF2": {"bonded": "no bond to the slab", "bonds_to_the_slab_Å": "none, and the nearest contact is 3.74 Å", "own_bonds_Å": {"F1–Si2": 1.58, "Si2–F3": 1.58, "Si2–Cl4": 2.02, "Si2–Cl5": 2.02}, "bader_charge_e": -0.05, "bader_charges_e": {"F1": -0.84, "Si2": 3.11, "F3": -0.83, "Cl4": -0.74, "Cl5": -0.74}, "work_function_eV": {"clean": 4.95, "with_it": 5.03}, "largest_move_of_a_slab_atom_Å": 0.02, "wavenumbers_cm-1": "5 12 18 31 33 40 163 194 254 293 304 487 613 871 946", "poses_and_their_eV_above_it_on_the_structures_mesh": [["no bond to the slab", 0.0], ["no bond to the slab", 0.05]], "structure_Å": "F1 0.00 0.00 3.21; Si2 1.27 -0.86 3.60; F3 1.35 -0.92 5.18; Cl4 2.94 0.04 2.89; Cl5 1.07 -2.74 2.88"}, "run_times": ["a search for a fragment's poses with the learned potential PET-MAD (59 atoms): 490 s on 16 vCPUs (Intel Xeon).", "relaxations with a learned potential, and not DFT (59 atoms): 14 s on one shared H100.", "rev-vdW-DF2 relaxation of a slab, 6 runs (54 to 59 atoms): 18 to 326 s each on 16 vCPUs (AMD EPYC, Intel Xeon).", "rev-vdW-DF2 single point on a slab, with a search for lower electronic states, 3 runs (54 to 59 atoms): 10 to 330 s each on 16 vCPUs (AMD EPYC, Intel Xeon).", "r²SCAN+rVV10 single point on a slab, with a search for lower electronic states, 2 runs (54 to 59 atoms): 97 to 227 s each on 16 vCPUs (Intel Xeon).", "optB88-vdW single point on a slab, with a search for lower electronic states, 2 runs (54 to 59 atoms): 25 to 75 s each on 16 vCPUs (AMD EPYC, Intel Xeon).", "RPBE single point on a slab, with a search for lower electronic states, 2 runs (54 to 59 atoms): 35 to 42 s each on 16 vCPUs (Intel Xeon).", "rev-vdW-DF2 force constants of an adsorbate by finite differences in the DFT code (59 atoms): 289 s on 16 vCPUs (Intel Xeon)."]}